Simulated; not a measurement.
{"formula": "Sr2Au4GeSb3", "space_group": "P-4m2", "property": "electric field gradients and quadrupole couplings", "method": {"name": "r²SCAN+rVV10", "program": "dft", "known_error": "These runs use's own PAW data, which differ from the ground state's."}, "notes": ["The gradients are for atoms at rest. Vzz is the tensor's principal value of largest size. A coupling is the size of eQVzz/h, for the isotope's tabulated quadrupole moment Q (Stone, IAEA, INDC(NDS)-0833, 2021). A site's number counts its element's sites in the structure's order.", "Spin–orbit coupling is left out, which can move the gradients at and beside Au and Sb. In our tests it moved some heavy elements' by next to nothing, and Bi's in Bi₂Se₃ by over half."], "caution": "Some of these results are doubtful; see the notes after them.", "structure": {"cell": {"a": 4.643, "c": 11.304}, "sites": [["Sr", "2g", 0, 0.5, 0.2459], ["Au", "1a", 0, 0, 0], ["Au", "1b", 0.5, 0.5, 0], ["Au", "2g", 0, 0.5, 0.6295], ["Ge", "1c", 0.5, 0.5, 0.5], ["Sb", "1d", 0, 0, 0.5], ["Sb", "2g", 0, 0.5, 0.8645]], "relaxed_in": "r²SCAN+rVV10", "starting_structure": "a calculated one from the Alexandria database"}, "values": {"sites": {"Sr": {"Vzz_1e21_V_per_m2": 1.21, "asymmetry": 0.39, "isotope": "87Sr", "quadrupole_coupling_size_MHz": 8.96, "highest_NQR_line_MHz": 1.47}, "Au1": {"Vzz_1e21_V_per_m2": -8.21, "asymmetry": 0.0, "Vzz_axis": "along c", "isotope": "197Au", "quadrupole_coupling_size_MHz": 109, "highest_NQR_line_MHz": 54.3}, "Au2": {"Vzz_1e21_V_per_m2": -7.49, "asymmetry": 0.0, "Vzz_axis": "along c", "isotope": "197Au", "quadrupole_coupling_size_MHz": 99.1, "highest_NQR_line_MHz": 49.6}, "Au3": {"Vzz_1e21_V_per_m2": -8.79, "asymmetry": 0.39, "Vzz_axis": "along c (towards a neighbouring Sb)", "isotope": "197Au", "quadrupole_coupling_size_MHz": 116, "highest_NQR_line_MHz": 59.6}, "Ge": {"Vzz_1e21_V_per_m2": -12.6, "asymmetry": 0.0, "isotope": "73Ge", "quadrupole_coupling_size_MHz": 59.7, "highest_NQR_line_MHz": 9.95}, "Sb1": {"Vzz_1e21_V_per_m2": -16.7, "asymmetry": 0.0, "isotope": "121Sb", "quadrupole_coupling_size_MHz": 219, "highest_NQR_line_MHz": 65.8}, "Sb2": {"Vzz_1e21_V_per_m2": 1.26, "asymmetry": 0.37, "isotope": "121Sb", "quadrupole_coupling_size_MHz": 16.5, "highest_NQR_line_MHz": 4.83}}}, "ground_state": {"method": "r²SCAN+rVV10", "program": "dft", "energy_above_hull_meV_per_atom": 63, "magnetic_order": "none"}, "notes_on_the_results": {"notes": ["By Löwdin's projections in the DFT code, Au1's d orbitals hold 9.71 electrons, and dxy + dx²−y² − (dxz + dyz)/2 − dz² is +0.03, with z along the axis of Vzz; Au2's d orbitals hold 9.71 electrons, and dxy + dx²−y² − (dxz + dyz)/2 − dz² is +0.03, with z along the axis of Vzz; Au3's d orbitals hold 9.61 electrons, and dxy + dx²−y² − (dxz + dyz)/2 − dz² is 0.00, with z along the axis of Vzz. These counts move charge from anions to cations, so they compare only between sites with like neighbours, and to about 0.03 electron. A positive imbalance makes Vzz more positive, but uneven p orbitals, which aren't counted, often outweigh it.", "The gradient at Au1, Au2 and Au3 is less sure than the known error says. Those of linear gold(I) were 11 to 38% too small, and those of square-planar gold(III) up to 1.9 mm/s off, most of all where the measured one is near zero.", "At Sr, Ge, Sb1 and Sb2, a coarser mesh of k-points may change the gradient by up to a quarter, or by 0.04 × 10²¹ V/m² where it is small."]}, "run_times": {"this_property": ["r²SCAN+rVV10 single point with electric field gradients (10 atoms, 1,620 k-points): 83 s on 4 vCPUs (Intel Xeon).", "r²SCAN+rVV10 single point with electric field gradients on a coarser k-mesh as a check (10 atoms, 768 k-points): 77 s on 4 vCPUs (Intel Xeon).", "r²SCAN+rVV10 single point (10 atoms, 384 k-points): 53 s on 4 vCPUs (AMD EPYC).", "Together these used 14 vCPU-minutes."]}}